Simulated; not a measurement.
{"formula": "Sr2Pt2In", "space_group": "C2/c", "property": "vacancy", "of": {"defect": "Pt vacancy", "charge": 0}, "method": {"name": "r²SCAN supercell, relaxed in a fixed cell", "program": "dft", "known_error": "In 25 pure metals the vacancy's energy was 0.3 eV from the measured one on average and up to 1.1 eV off; no alloy or metallic compound was checked, and of magnetic compounds only two oxides, whose O vacancies were 0.3 and 0.9 eV too high."}, "notes": ["It is in a supercell of 60 atoms that repeats every 10.4 Å.", "In the compound the chemical potential of Pt is at most its element's, and wherever it is lower, the vacancy costs less by as much.", "The values leave out spin–orbit coupling."], "structure": {"cell": {"a": 10.353, "b": 6.016, "c": 8.31, "beta": 103.2}, "sites": [["Sr", "8f", 0.1478, 0.1429, 0.1469], ["Pt", "8f", 0.1376, 0.3615, 0.502], ["In", "4e", 0, 0.6327, 0.25]], "relaxed_in": "r²SCAN", "starting_structure": "a measured one from the Crystallography Open Database"}, "values": {"formation_energy_with_its_atom_put_in_its_element_eV": 2.12, "the_same_with_no_atom_moved_eV": 2.19, "element_as": "fcc Pt (space group Fm-3m)", "change_of_net_moment_muB": 0.0}, "ground_state": {"method": "r²SCAN", "program": "dft", "energy_above_hull_meV_per_atom": 0, "magnetic_order": "none"}, "notes_on_the_results": {"notes": ["Relaxing moves the nearest atoms: 1 Pt by 0.11 Å outwards; 2 In by under 0.01 Å on average; 2 Sr by 0.03 Å outwards on average.", "A learned potential (PET-OMat) gave DFT its first guess, and found no other low minimum by pushing the atoms around this vacancy."]}, "run_times": {"this_property": ["The learned potential PET-OMat, relaxations of a supercell with a vacancy (59 atoms, 1 defect position): 24 s on 16 vCPUs (Intel Xeon).", "r²SCAN relaxation in a fixed cell, 2 runs (12 k-points): 69 s (59 atoms, 5 steps) and 2.8 min (60 atoms, 4 steps) on 16 vCPUs (Intel Xeon).", "r²SCAN single point, 5 runs: from 19 s (10 atoms, 576 k-points) to 7.8 min (59 atoms, 96 k-points) on 16 vCPUs, summing to 16 min.", "r²SCAN single point (10 atoms, 72 k-points): 13 s on 4 vCPUs (Intel Xeon).", "Together these used 5.3 vCPU-hours.", "Its runs, timed or not, include those on the perfect crystal, but not any shared ones behind its element's energy."]}}